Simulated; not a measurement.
{"step": "Ru(chd)(CO)3* → Ru(cyclo[CH2CHCHCHCHCH])(CO)3* + H*", "abbreviations": {"chd": "1,3-cyclohexadiene, C6H8"}, "face": "RuAl(100)", "about": "Part of a network of reactions for the thermal atomic layer deposition of RuAl on itself. The slab was cut from the crystal at rev-vdW-DF2's lattice (a = 2.993 Å), and is 8.8 Å thick, with its lowest 57% of atoms held and Al outermost. In rev-vdW-DF2 it had the lowest surface energy of 8 endings of 5 low-index faces that aren't polar, each in its smallest cell, at chemical potentials midway between those of the film's equilibria with its two neighbouring solids. In rev-vdW-DF2's tests of this slab with Cl, CO and an adatom, a finer k-mesh than the energies' moved an energy of adsorption by up to 0.02 eV (0.9%), a wider cell (where the site was the same) by 0.02 eV (0.9%), and more held layers by 0.02 eV (1.2%), where the percentages are of those energies' mean size.", "method": "Plane-wave PAW DFT in our DFT code. rev-vdW-DF2 made the structures and vibrations, from starts that learned potentials proposed, and r²SCAN+rVV10, optB88-vdW and RPBE are single points on those structures. optB88-vdW is close kin to rev-vdW-DF2, so their agreement shows little, and RPBE has no dispersion, so it binds large fragments too weakly. A star marks what is adsorbed. Each fragment is alone in its cell on a clean face, where a film that grows is crowded and rough. Energies are electronic, with no zero-point energy unless they say so. The slab is Al72Ru54, with its lowest 72 atoms held, in a cell of 1.61 nm² by 27.5 Å, with a dipole correction. Its k-mesh is 2×2 shifted for structures and 3×3 for energies, which are extrapolated from a Gaussian smearing of 0.2 eV. Each energy had a search for lower electronic states. rev-vdW-DF2's also tested for a magnet, and the other methods have spin only where it found one. Wavenumbers are with the slab held still, so by the reduced mass the stretch of a bond to one of its atoms is too low, by up to about half where that atom is much the lighter. Reactants and products are each at their lowest found, and apart, from runs that aren't among those timed here. For a metal complex that any cycle doses, a whole silane, H2, O2, O3 and N2O, that is only among the forms in which it lands from the gas. Free molecules and solids were relaxed in rev-vdW-DF2 too, in cells and meshes of their own, and each method has one cutoff for them and the slab. Atoms count as bonded within 1.22 times the sum of their covalent radii plus 0.1 Å, and hollows of different stacking aren't told apart.", "search": "The learned potential PET-MAD began 18 scans and 40 guesses with the bonds half made, and refined the lowest, which it also tried at 24 other places. Another learned potential climbed from 32 copies of the lowest tops. DFT tried 4 of the lowest paths, and a lower one may exist. Moves between sites and conformers are taken to be faster than the step. One calculator jumped between all these structures, which is the likely cause of any warning on its trajectory's energy.", "known_errors": ["Against 15 barriers of small molecules on Ru, Rh, Ir and NiAl, derived from measurements (three are those of functionals that match molecular beams, one of them RPBE), the mean absolute error was 0.41 eV (46% of the mean size) in rev-vdW-DF2, 0.50 (55%) in r²SCAN+rVV10, 0.35 (39%) in optB88-vdW and 0.16 (18%) in RPBE. On average rev-vdW-DF2 put the 7 from the gas 0.56 eV (77%) too low, the 5 splittings on the surface 0.29 eV (31%) too low and the 3 recombinations 0.28 eV (22%) too high. In rev-vdW-DF2, 29 differences between them of over 0.2 eV (0.87 on average) were 58% off, and 86% had the right sign. So rev-vdW-DF2 missed our pass mark (0.2 eV and 25%, with differences under 50% off and 85% right in sign). RPBE met it. Trends between faces are barely tested. No measured case had a halogen, a precursor or a large ligand, or was on Mo or a silicide.", "In all 26 whole reactions that were checked against tabulated enthalpies (of metal halides, carbonyls and RuO₄), all four methods put the way from the gaseous precursor to the film too far uphill, by a mean 1.6 to 1.9 eV a molecule (47% to 57% of the mean size). Their spread doesn't show this error, and how it's shared among the steps is unknown.", "A random 162 steps were searched again on PET-MAD alone, about three times as hard and from another seed. In rev-vdW-DF2 its top was over 0.1 eV lower (about 14% of a typical barrier) in 24, and that much higher in 11. Only 10 of the lower ones were converged saddles that lead to the products, and those were at most 0.5 eV lower.", "As a test of the program alone, VASP made r²SCAN+rVV10 single points on the same structures for 1099 steps of smaller fragments without spin. Its barriers differed from our DFT code's by a mean 0.004 eV (0.6% of their mean size), and by at most 0.03."], "outcome": "The top is a saddle that was converged on DFT's forces, with a negative curvature along its mode. DFT relaxations from its two sides gave the structures before and after it. Those could stop at 0.05 eV/Å, so either may be a shelf and no true minimum.", "top_above_the_reactants_eV": {"rev-vdW-DF2": 0.97, "r²SCAN+rVV10": 1.05, "optB88-vdW": 0.98, "RPBE": 0.93, "range": "0.12 eV, 12% of their mean size (0.08 eV without RPBE)"}, "top_above_the_free_molecule_eV": {"rev-vdW-DF2": -0.54, "r²SCAN+rVV10": -0.46, "optB88-vdW": -0.7, "RPBE": 0.99, "range": "1.69 eV, 251% of their mean size (0.24 eV without RPBE)", "signs": "differ, but only by RPBE's"}, "reaction_energy_eV": {"rev-vdW-DF2": -0.2, "r²SCAN+rVV10": 0.09, "optB88-vdW": -0.24, "RPBE": -0.09, "range": "0.33 eV, 213% of their mean size (0.33 eV without RPBE)", "signs": "differ"}, "rates": {"about": "By transition-state theory, at kT/h over the highest in free energy of the top and the two sides, with no tunnelling, diffusion or count of equivalent paths. Where two fragments meet, a constant is per site, and is to be multiplied by both coverages. The adsorbate's atoms vibrate harmonically on a rigid slab, with imaginary modes and those under 50 cm⁻¹ raised to that, which understates the entropy of what is loosely bound.", "°C": [200, 300, 400], "forward": {"rev-vdW-DF2_zero_point_change_to_the_top_eV": -0.17, "rev-vdW-DF2_prefactor_over_the_top_at_300_°C_per_s": "4.8e+13", "log10_rate_constant_per_s": {"rev-vdW-DF2": [5.1, 6.7, 7.8], "r²SCAN+rVV10": [4.3, 6.0, 7.2], "optB88-vdW": [5.0, 6.6, 7.7], "RPBE": [5.5, 7.0, 8.1], "range": [1.2, 1.0, 0.9], "range_without_RPBE": [0.8, 0.7, 0.6]}}, "backward": {"rev-vdW-DF2_zero_point_change_to_the_top_eV": -0.01, "rev-vdW-DF2_prefactor_over_the_top_at_300_°C_per_s": "1.6e+13", "log10_rate_constant_per_s": {"rev-vdW-DF2": [0.8, 3.0, 4.5], "r²SCAN+rVV10": [3.1, 4.9, 6.2], "optB88-vdW": [0.2, 2.5, 4.1], "RPBE": [2.4, 4.3, 5.7], "range": [2.9, 2.4, 2.1], "range_without_RPBE": [2.9, 2.4, 2.1]}}, "from_the_gas": {"about": "Of an ideal gas that is trapped at every collision, and then either leaves or takes this step, on 15 sites a nm².", "collisions_per_site_and_s_at_10_Pa": [5000.0, 4500.0, 4200.0], "log10_chance_per_collision": {"rev-vdW-DF2": [0.0, -0.1, -0.5], "r²SCAN+rVV10": [-0.1, -0.4, -0.9], "optB88-vdW": [0.0, 0.0, -0.1], "RPBE": [-14.6, -12.9, -11.7], "range": [14.6, 12.9, 11.6], "range_without_RPBE": [0.1, 0.4, 0.8]}}}, "in_rev-vdW-DF2": {"apart": {"Ru(chd)(CO)3*": "Ru to 1 Al; C to 1 Al; O to 1 Al (×2)", "Ru(cyclo[CH2CHCHCHCHCH])(CO)3*": "Ru to 3 Al; C to 1 Al (×3)", "H*": "H to 1 Al"}, "along_the_path": {"before": {"eV_against_the_top_on_the_structures_mesh": -0.76, "parting_C8–H10_Å": 1.13, "bonded": "Ru to 1 Al; O to 1 Al (×2)"}, "top": {"eV_against_the_top_on_the_structures_mesh": 0.0, "parting_C8–H10_Å": 1.65, "bonded": "Ru to 1 Al; C to 1 Al; O to 1 Al (×2)"}, "after": {"eV_against_the_top_on_the_structures_mesh": -0.39, "parting_C8–H10_Å": 2.56, "bonded": "Ru to 1 Al; C to 1 Al; H to 1 Al; O to 1 Al (×2)"}}, "at_the_top": {"bonds_to_the_slab_Å": {"Ru1–Al(s)": [2.81], "C8–Al(s)": [2.53], "O17–Al(s)": [2.01], "O21–Al(s)": [1.97]}, "own_bonds_Å": {"C2–C4": 1.43, "C4–C6": 1.38, "C6–C8": 1.44, "Ru1–H10": 1.92, "C8–C11": 1.52, "Ru1–C14": 2.26, "C2–C14": 1.41, "C11–C14": 1.52, "Ru1–C16": 1.87, "C16–O17": 1.21, "Ru1–C18": 1.93, "C18–O19": 1.16, "Ru1–C20": 1.84, "C20–O21": 1.22}, "bader_charge_e": -1.74, "bader_charges_e": {"Ru1": 0.45, "C2": -0.05, "C4": -0.03, "C6": -0.06, "C8": -0.26, "C11": 0.07, "C14": -0.09, "C16": 0.62, "O17": -1.33, "C18": 0.89, "O19": -1.13, "C20": 0.58, "O21": -1.34}, "work_function_eV": {"clean": 3.39, "with_it": 3.75}, "largest_move_of_a_slab_atom_Å": 0.25, "wavenumbers_cm-1": "836i 37 44 47 50 64 72 88 110 122 127 158 213 234 253 265 345 354 389 407 444 453 468 530 538 554 558 577 601 618 686 785 802 854 892 905 912 941 944 985 1010 1070 1077 1118 1135 1172 1257 1299 1358 1405 1415 1446 1528 1628 1699 1966 2852 2913 2967 3040 3070 3082 3096", "structure_Å": "Ru1 0.00 0.00 3.05; C2 -2.04 -0.33 4.60; H3 -1.91 0.49 5.31; C4 -3.29 -0.46 3.91; H5 -4.08 0.27 4.11; C6 -3.44 -1.44 2.97; H7 -4.37 -1.52 2.39; C8 -2.33 -2.30 2.65; H9 -2.58 -3.20 2.07; H10 -1.19 -1.21 2.16; C11 -1.44 -2.62 3.84; H12 -2.00 -3.26 4.55; H13 -0.55 -3.18 3.52; C14 -1.05 -1.33 4.55; H15 -0.35 -1.41 5.38; C16 -1.11 1.40 2.50; O17 -1.87 2.23 2.07; C18 1.10 0.97 4.30; O19 1.83 1.58 4.96; C20 1.28 -1.19 2.47; O21 2.15 -1.93 2.05; Al(s) 0.14 0.12 0.25; Al(s) -1.95 -1.96 0.17; Al(s) -1.99 2.25 0.07; Al(s) 2.26 -2.01 0.08"}}, "notes": ["Ru(chd)(CO)3* is taken as it lands from the gas, with no full bond from its Ru to the slab. A form with one may be much lower, and may be the one in which it lands on another face.", "Whatever has over nine atoms other than H is in a wider cell than the rest. Each energy is taken against its own cell's clean slab."], "run_times": ["a search for a fragment's poses with the learned potential PET-MAD (147 atoms): 1,534 s on 16 vCPUs (AMD EPYC).", "a search for a step's saddles with the learned potential PET-MAD (147 atoms): 2,999 s on 16 vCPUs (AMD EPYC).", "rev-vdW-DF2 search for a saddle and its ends in our DFT code, with the learned potential PET-MAD choosing the steps, 2 runs (147 atoms): 1,875 to 4,019 s each on 16 vCPUs (AMD EPYC).", "rev-vdW-DF2 relaxation of a slab in our DFT code (126 atoms): 84 s on 16 vCPUs (AMD EPYC).", "rev-vdW-DF2 single point on a slab in our DFT code, with a search for lower electronic states, 3 runs (126 to 147 atoms): 52 to 442 s each on 16 vCPUs (AMD EPYC).", "r²SCAN+rVV10 single point on a slab in our DFT code, with a search for lower electronic states, 2 runs (126 to 147 atoms): 325 to 348 s each on 16 vCPUs (AMD EPYC).", "optB88-vdW single point on a slab in our DFT code, with a search for lower electronic states, 2 runs (126 to 147 atoms): 91 to 155 s each on 16 vCPUs (AMD EPYC).", "RPBE single point on a slab in our DFT code, with a search for lower electronic states, 2 runs (126 to 147 atoms): 63 to 104 s each on 16 vCPUs (AMD EPYC).", "searches for saddles and their ends with a learned potential, and not DFT (147 atoms): 12 s on one shared H100.", "rev-vdW-DF2 force constants of an adsorbate by finite differences in our DFT code, 4 runs (147 atoms): 960 to 1,245 s each on 16 vCPUs (AMD EPYC)."]}